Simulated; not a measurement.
{"formula": "FeGa2S4", "space_group": "P-3m1", "property": "a calculation that gave no result", "of": {"calculation": "spin-polarised G₀W₀", "settings": {"start": "r²SCAN"}}, "method": {"name": "spin-polarised G₀W₀, for the crystal as relaxed in r²SCAN+rVV10", "program": "VASP 6.6.1"}, "notes": ["The remaining notes are on the crystal's structure and ground state.", "A real form can lie above another if it is made at high pressure or temperature. DFT can also misrank two forms, as r²SCAN puts rutile above anatase, and hcp Co above bcc.", "Without a U, the gap in r²SCAN+rVV10 of a compound with moments on an open d shell can be several times too narrow.", "r²SCAN+rVV10 can choose the wrong magnetic order, or give one to a crystal that really has none."], "caution": "The crystal's structure or ground state is in some doubt; see the notes after the results.", "structure": {"cell": {"a": 3.638, "c": 12.181}, "sites": [["Fe", "1a", 0, 0, 0], ["Ga", "2d", "1/3", "2/3", 0.2864], ["S", "2d", "1/3", "2/3", 0.1059], ["S", "2d", "1/3", "2/3", 0.6305]], "relaxed_in": "r²SCAN+rVV10", "starting_structure": "a measured one from the Crystallography Open Database"}, "ground_state": {"method": "r²SCAN+rVV10", "program": "our DFT code", "energy_above_hull_meV_per_atom": 27, "magnetic_order": "antiferromagnetic"}, "notes_on_the_results": {"notes": ["In so large a cell the basis's effect is found with parallel spins, and with those r²SCAN+U left no gap.", "The remaining notes are on the crystal's structure and ground state.", "The crystal lies 27 meV per atom above another structure of this formula, one from our own calculations in space group P-42m.", "In its magnetic order, a distortion shifts atoms by up to 0.07 Å, which is averaged out in the structure that is given."]}, "run_times": {"this_calculation": ["VASP, ground state for G₀W₀, unfinished, 2 runs (7 atoms, 4 k-points): 60 to 74 s each on 16 vCPUs (AMD EPYC)."]}}